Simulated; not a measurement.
{"formula": "AgGaAl2", "space_group": "R-3m", "property": "optical response and colour of a metal", "method": {"name": "r²SCAN", "program": "dft", "known_error": "In our tests on 21 metals, its reflectance near 633 nm missed the measured one by 4 percentage points in the median, but by 19 to 28 in copper, TiN and AuAl₂, and in an earlier test by 38 in VN."}, "notes": ["The spectrum is that of independent particles, without local fields or spin–orbit coupling. The free electrons' damping isn't calculated, but taken as 0.1 eV. The transitions between bands are smeared by 0.1 eV, and their lifetimes, which would smooth peaks and dips, are left out.", "A reflectance is a flat surface's at normal incidence, and the colour is that of its mirror reflection in daylight. They and ε are means over polarisations. The film is free-standing and has that mean ε, and the sunlight is AM1.5G. The sphere is far smaller than the wavelength, and a value for a range is a mean over photon energy. The dip is the lowest clear local minimum from 390 to 750 nm, and its place is only rough.", "r²SCAN puts the filled d bands of Ag too high, so any transitions from them begin too low, in a true metal by some tenths of an eV.", "The lowest plasmon is taken as the first energy at which ε₁ rises through zero with an ε₂ under 2, or under 5 if that zero is sharp. The strongest peak of energy loss can lie far higher. Over 8 eV ε₁ often grazes zero, so the plasmon can be many eV wide, and another zero could have counted. Its energy hasn't been tested against measurement."], "structure": {"cell": {"a": 2.992, "c": 25.63}, "sites": [["Ag", "3a", 0, 0, 0], ["Ga", "3b", 0, 0, 0.5], ["Al", "6c", 0, 0, 0.2494]], "relaxed_in": "r²SCAN", "starting_structure": "a calculated one from the Alexandria database"}, "values": {"unscreened_plasma_energy_of_free_electrons_eV": 9.15, "least_unscreened_plasma_energy_over_polarisations_eV": 7.39, "polarisation_of_plasmon_and_onset": "across c", "lowest_plasmon_eV": 14.09, "interband_onset_eV": null, "reflectance_percent": {"450 nm": 80, "550 nm": 79, "633 nm": 77, "650 nm": 77}, "permittivity_at_633_nm": {"ε1": -24, "ε2": 38}, "dip_in_reflectance": {"wavelength_nm": 620, "reflectance_percent": 77}, "interband_ε2": {"0.5 eV": 65, "0.75 eV": 67, "1 eV": 57, "1.25 eV": 34, "1.5 eV": 27, "2 eV": 36, "3 eV": 15, "5 eV": 2.3}, "plasmonic_quality_−ε1/ε2_at_633_nm": 0.63, "colour_CIELAB": {"L*": 91, "a*": -1, "b*": -1, "C*": 2}, "sunlight_absorbed_by_an_opaque_piece_percent": 19, "daylight_through_a_10_nm_film_percent": 9, "width_of_hyperbolic_range_eV": 0.0, "absorption_of_a_small_sphere_in_water_um2_per_um3": {"400 to 700 nm": 5.7, "700 to 1350 nm": 1.9}, "mean_interband_ε2_from_800_to_2500_nm": 49}, "ground_state": {"method": "r²SCAN", "program": "dft", "energy_above_hull_meV_per_atom": 45, "magnetic_order": "none"}, "notes_on_the_results": {"notes": ["The free electrons' plasma energy is 9.15 eV (9.9 across c and 7.4 along c). The plasmon is given for light polarised across c, where the crystal conducts best. With the transitions between bands, the lowest plasmon lies at 14.09 eV, where that polarisation's ε₁ rises through zero and ε₂, with the free electrons' part, is 0.54.", "Up to 8 eV, the mean ε₂ of the transitions between bands has a local peak of 38 at 1.8 eV. For light polarised across c, the ε₂ of the transitions between bands is already over 1 at 0.3 eV, the lowest energy that is looked at, so no onset is given. A clear window, in which it stays under 1 just above the plasmon, is looked for only where the plasmon lies under 5 eV.", "At 633 nm, depending on the polarisation, it reflects 79% across c and 72% along c, a contrast of 7 points.", "The absorption of a small sphere of it in water has no strong, clear peak between 0.5 and 5 eV, but rises to 61 μm² per μm³ by 5 eV. The sphere's plasmon needs ε₁ near −3.5 and a small ε₂.", "From 1.35 eV to 1.81 eV, ε₁ is negative for one polarisation and positive for another. But to count as hyperbolic it has to be larger in size than ε₂ in both, and no such range is 0.05 eV wide. Within that stretch it comes nearest at 1.56 eV, where ε is −47 + 26i across c and 21 + 38i along c."]}, "run_times": {"this_property": ["r²SCAN single point with independent-particle optics (4 atoms, 1,024 k-points, 42 bands, k·p interpolation between the k-points): 45 s on 4 vCPUs (AMD EPYC)."]}}